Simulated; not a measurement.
{"formula": "Ti2CrPt2CuAl2", "space_group": "P-4m2", "property": "magnetic ground state among collinear orders", "method": {"name": "r²SCAN", "program": "dft", "known_error": "On metals of V to Ni other than oxides and halides in our tests, it told rightly whether a magnet has a net moment or is an antiferromagnet in 82 of 96, made strong magnets' net moments 14% too large on average, and gave moments to 13 of 22 that have no magnetic order. Its competing phases and elements may have used any of our builds. Put on one zero, their energies agreed within 0.13 meV per atom in nine of ten, but about one magnetic run in fifty ended in another state."}, "notes": ["The moments are spins alone, and a site's is that within a sphere whose radius is about 0.4 of its atom's shortest bond.", "The values with spin–orbit coupling rest on a further run, with no atom moved and the spins started along c. All the others leave it out.", "r²SCAN puts the magnetic metals Cr, Fe and Co too low in energy beside many of their compounds, so one that has been made can seem unstable, most of all where that element is among its competing phases.", "Plain r²SCAN's moments in the antiferromagnetic metals that we tested were about right where the measured ones are large, but 1 to 2 μB too high where those are about 2 μB or less. Plain r²SCAN also gives moments, small or large, to many metals that have no magnetic order."], "caution": "Some of these results are doubtful; see the notes after them.", "values": {"magnetic_order": "antiferromagnetic", "kind_of_order_is_decided_in_this_method": true, "net_moment_μB_per_formula_unit": 0.0, "site_moments_μB": {"Ti": [0.11, -0.11], "Cr": [0.46, -0.46]}, "with_spin_orbit": {"sizes_of_spin_moments_μB": {"Cr": 0.45}}, "without_it_on_the_same_k_points": {"sizes_of_spin_moments_μB": {"Cr": 0.44}}, "list_of_orders": [{"order": "the ground state's order (spins opposed in all of the Cr–Cr pairs at 6.14 Å)", "energy_meV_per_magnetic_atom": -3.3}, {"order": "no moments", "energy_meV_per_magnetic_atom": 0}]}, "structure": {"cell": {"a": 4.284, "c": 6.147}, "sites": [["Ti", "2g", 0, 0.5, 0.2437], ["Cr", "1a", 0, 0, 0], ["Pt", "1b", 0.5, 0.5, 0], ["Pt", "1d", 0, 0, 0.5], ["Cu", "1c", 0.5, 0.5, 0.5], ["Al", "2g", 0, 0.5, 0.75]], "relaxed_in": "r²SCAN", "starting_structure": "a calculated one from the Open Quantum Materials Database"}, "ground_state": {"method": "r²SCAN", "program": "dft", "energy_above_hull_meV_per_atom": 52}, "notes_on_the_results": {"notes": ["By their coarse meshes of k-points, the list's energies can be several meV off.", "Spins are parallel out to 6.06 Å, and opposed in all of the Cr–Cr pairs at 6.15 Å and in all at 7.49 Å. The spins form alternating (001) layers, 6.1 Å apart. Only some starts reach its moments, and DFT often gives such a metal moments that the real one lacks, so this one's may not be real.", "This is the lowest state found from 12 collinear starts. The list's distances and energies, per Cr, are from rougher runs with fewer k-points, on the structure relaxed from parallel spins. With the two compared states relaxed and with the full k-points, this state lies 204 meV per Cr below parallel spins."]}}